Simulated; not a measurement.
{"formula": "NbV6W2", "space_group": "P-1", "property": "relaxed structure and formation energy", "method": {"name": "r²SCAN", "program": "dft", "known_error": "On magnetic metals in our tests, it missed measured formation enthalpies by 0.08 eV per atom and volumes by 2% on average. Its competing phases and elements may have used any of our builds. Put on one zero, their energies agreed within 0.13 meV per atom in nine of ten, but about one magnetic run in fifty ended in another state."}, "notes": ["A learned potential took the relaxation's first steps, and DFT finished it. No distortion of lower symmetry was looked for, except any that an order of spins or orbitals brings, so the crystal may be unstable against one.", "The values with spin–orbit coupling rest on a further run, with no atom moved and the spins started along c. All the others leave it out.", "The hull is built from a list of measured and predicted phases of these elements, in the same method. Most of those were relaxed by a learned potential and then loosely by DFT, which in a few left the potential's cell as it was.", "In our tests the cohesive energies of 22 transition metals missed by 0.4 eV per atom on average, and a compound carries its elements' errors in proportion.", "The states at the Fermi level are averaged over about 0.1 eV.", "A label such as V1 counts that element's sites, in the structure's order.", "The formation energy is relative to bcc Nb, bcc V and bcc W.", "Our list of phases has no other structure of this formula, so none was compared.", "r²SCAN can give a metal moments that are too large, or that the real one lacks, and can choose the wrong order."], "structure": {"cell": {"a": 2.721, "b": 6.639, "c": 7.441, "alpha": 79.64, "beta": 89.95, "gamma": 82.2}, "sites": [["Nb", "1a", 0, 0, 0], ["V", "2i", 0.2141, 0.3414, 0.1103], ["V", "2i", 0.3254, 0.0017, 0.6634], ["V", "2i", 0.4463, 0.6615, 0.2232], ["W", "2i", 0.1073, 0.6698, 0.5574]], "relaxed_in": "r²SCAN", "before_relaxation": {"source": "a calculated one from the Alexandria database", "space_group": "P-1", "cell": {"a": 2.714, "b": 6.708, "c": 7.462, "alpha": 79, "beta": 89.59, "gamma": 81.89}, "sites": [["Nb", "1a", 0, 0, 0], ["V", "2i", 0.2199, 0.3428, 0.1095], ["V", "2i", 0.3276, 0.0009, 0.664], ["V", "2i", 0.4493, 0.6597, 0.2215], ["W", "2i", 0.1083, 0.6701, 0.5567]]}}, "values": {"formation_energy_eV_per_atom": -0.01, "energy_above_hull_meV_per_atom": 64, "cohesive_energy_eV_per_atom": 5.61, "band_gap_eV": 0.0, "states_at_fermi_level_per_eV_per_atom": 1.05, "unenhanced_sommerfeld_coefficient_mJ_per_K2_per_mol_of_atoms": 2.47, "density_g_per_cm3": 9.72, "volume_Å3_per_atom": 14.55, "magnetic_order": "antiferromagnetic", "kind_of_order_is_decided_in_this_method": true, "net_moment_μB_per_formula_unit": 0.0, "formation_energy_with_spin_orbit_eV_per_atom": -0.004, "band_gap_with_spin_orbit_eV": 0.0, "states_at_fermi_level_with_spin_orbit_per_eV_per_atom": 1.04, "dimensions_of_bonding": 3, "is_polar": false, "nearest_neighbours_Å": {"V–V": 2.57, "V–W": 2.61, "Nb–V": 2.65}, "neighbours": {"Nb": "12 V (6 at 2.65 to 2.68 and 6 at 3.10 to 3.12 Å) and 2 Nb at 2.72 Å", "V1": "10 V at 2.57 to 3.12 Å, 2 W at 2.61 and 3.07 Å and 2 Nb at 2.68 and 3.12 Å", "V2": "4 W (2 at 2.61 to 2.62 and 2 at 3.06 to 3.07 Å), 8 V at 2.61 to 3.12 Å and 2 Nb at 2.65 and 3.10 Å", "V3": "8 V at 2.57 to 3.09 Å, 4 W (2 at 2.64 to 2.66 and 2 at 3.06 to 3.08 Å) and 2 Nb at 2.68 and 3.11 Å", "W": "10 V (5 at 2.61 to 2.66 and 5 at 3.06 to 3.08 Å) and 4 W (1 at 2.68, 2 at 2.72 and 1 at 3.12 Å)"}, "lowest_mixture_of_other_formulas": [{"formula": "NbV4W", "space_group": "F-43m", "share_of_atoms": 0.667, "formation_energy_eV_per_atom": -0.08, "structure_is_from": "OQMD"}, {"formula": "V2W", "space_group": "P-3m1", "share_of_atoms": 0.333, "formation_energy_eV_per_atom": -0.06, "structure_is_from": "Alexandria"}], "energy_above_that_mixture_meV_per_atom": 64}, "run_times": {"relaxation_and_ground_state": ["The learned potential PET-OMat, first guess at the structure, which DFT may not use (9 atoms): 8 s on 4 vCPUs (AMD EPYC).", "r²SCAN single point, 2 runs (9 atoms, spin-polarised): 11 s (72 k-points) and 37 s (81 k-points) on 4 vCPUs.", "r²SCAN single point, 55 runs: from 8 s (9 atoms, 280 k-points, light settings) to 4.4 min (18 atoms, 400 k-points, spin-polarised) on 16 vCPUs, summing to 39 min.", "r²SCAN relaxation, 8 runs (spin-polarised): from 42 s (9 atoms, 320 k-points, 6 steps) to 4.3 min (18 atoms, 400 k-points, 11 steps) on 16 vCPUs, summing to 16 min.", "r²SCAN single point with band energies, 2 runs (18 atoms, 400 k-points, bands at 233 k-points, spin-polarised): 81 to 86 s each on 16 vCPUs (AMD EPYC).", "r²SCAN single point with density of states (18 atoms, 88 k-points, 704-point k-mesh for the density of states, spin-polarised): 38 s on 16 vCPUs (AMD EPYC).", "r²SCAN+SOC single point with density of states (18 atoms, 88 k-points, 704-point k-mesh for the density of states): 3.5 min on 16 vCPUs (AMD EPYC).", "Together these used 17 vCPU-hours."]}}